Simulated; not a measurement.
{"formula": "Ra2ScAmO6", "space_group": "Fm-3m", "property": "relaxed structure and formation energy", "method": {"name": "r²SCAN", "program": "dft", "known_error": "On compounds of Pa to Cm in our tests, with or without rVV10, it missed over 50 measured formation enthalpies by 0.07 to 0.08 eV per atom and 147 volumes by 2.2% on average."}, "notes": ["DFT took every step of the relaxation. No distortion of lower symmetry was looked for, except any that an order of spins or orbitals brings, so the crystal may be unstable against one.", "The values with spin–orbit coupling rest on a further run, with no atom moved and the spins started along c. All the others leave it out. With Pa to Cm we haven't tested the coupling's effect on the formation energy against measurement, and it can differ much between functionals and between programs.", "The hull is built from a list of measured and predicted phases of these elements, in the same method. Most of those were relaxed by a learned potential and then loosely by DFT, which in a few left the potential's cell as it was.", "In our tests the cohesive energies of 22 transition metals missed by 0.4 eV per atom on average, and a compound carries its elements' errors in proportion.", "In our tests the cohesive energies of Th to Cm missed by up to 1 eV per atom.", "The density takes Am's mass number as 243.", "Our list of phases has no other structure of this formula, so none was compared.", "Nearly all the compounds of Am and Ra from which the hull is built are copies of like elements' compounds, so a missing competing phase is likelier than usual.", "A partly filled 5f shell has several states in r²SCAN, and a calculation can end in one that is up to 0.1 eV per atom above the lowest, with another gap and another ranking of the magnetic orders. In our tests against measurement, r²SCAN bound trivalent americium too weakly, by about 0.8 eV for each Am atom, and tetravalent by 0.4. So it can make americium divalent where it really isn't.", "The moments on americium are the spins alone, without the orbital moment, which opposes the spin and is usually as large or larger. The real moments on americium, and their order, may be quite different, or they may vanish.", "Radium and americium have no stable isotopes, so this crystal is radioactive.", "Its gap is called direct or indirect in the zone of the magnetic cell, which is twice as large as the crystal's primitive cell and folds its bands. r²SCAN puts the filled 5f levels of americium too high and the empty ones too low, so the real gap may be much wider than r²SCAN's, as it was by 1.5 to 2 eV in our tests of three dioxides.", "With spin–orbit coupling a gap in r²SCAN is usually too narrow, so it needn't be nearer the real one than the gap without.", "r²SCAN can choose the wrong magnetic order, or give one to a crystal that really has none."], "values": {"formation_energy_eV_per_atom": -3.14, "energy_above_hull_meV_per_atom": 0, "cohesive_energy_eV_per_atom": 5.77, "band_gap_eV": 1.44, "gap_is_direct": false, "least_direct_gap_eV": 1.48, "density_g_per_cm3": 8.92, "volume_Å3_per_atom": 15.57, "magnetic_order": "antiferromagnetic", "kind_of_order_is_decided_in_this_method": true, "net_moment_μB_per_formula_unit": 0.0, "formation_energy_with_spin_orbit_eV_per_atom": -3.199, "band_gap_with_spin_orbit_eV": 1.27, "dimensions_of_bonding": 3, "is_polar": false, "nearest_neighbours_Å": {"Sc–O": 2.13, "Am–O": 2.14, "Ra–O": 3.02}, "neighbours": {"Ra": "12 O at 3.02 Å [RaO₁₂ cuboctahedron]", "Sc": "6 O at 2.13 Å [ScO₆ octahedron]", "Am": "6 O at 2.14 Å [AmO₆ octahedron]", "O": "1 Sc at 2.13 Å, 1 Am at 2.14 Å and 4 Ra at 3.02 Å"}, "shortest_distances_of_other_pairs_Å": {"Ra–Sc": 3.7, "Ra–Am": 3.7}, "lowest_mixture_of_other_formulas": [{"formula": "Ra3Sc2AmO9", "space_group": "P-3m1", "share_of_atoms": 0.75, "formation_energy_eV_per_atom": -3.119, "structure_is_by_analogy": true}, {"formula": "RaAmO3", "space_group": "R-3c", "share_of_atoms": 0.25, "formation_energy_eV_per_atom": -3.024, "structure_is_by_analogy": true}], "energy_above_that_mixture_meV_per_atom": -44}, "structure": {"cell": {"a": 8.539}, "sites": [["Ra", "8c", 0.25, 0.25, 0.25], ["Sc", "4a", 0, 0, 0], ["Am", "4b", 0.5, 0.5, 0.5], ["O", "24e", 0.2495, 0, 0]], "relaxed_in": "r²SCAN", "before_relaxation": {"source": "a guess, made by putting other elements into another crystal's structure, with its cell estimated from like compounds, by learned potentials and a fit to DFT's volumes", "space_group": "Fm-3m", "cell": {"a": 8.478}, "sites": [["Ra", "8c", 0.25, 0.25, 0.25], ["Sc", "4a", 0, 0, 0], ["Am", "4b", 0.5, 0.5, 0.5], ["O", "24e", 0.2497, 0, 0]]}}, "notes_on_the_results": {"notes": ["Through its 12 O, Ra shares faces with 6 Ra, 4 Sc and 4 Am, and corners with 12 Ra. Through its 6 O, Sc shares faces with 8 Ra, and corners with 6 Am. Through its 6 O, Am shares faces with 8 Ra, and corners with 6 Sc.", "The formation energy is relative to bcc Ra, hcp Sc (ferromagnetic in r²SCAN, unlike the real metal; the moments lower that metal by about 40 meV per Sc atom), distorted double hcp Am (antiferromagnetic in r²SCAN, unlike the real metal) and O₂ molecules.", "The relaxed crystal is itself among the listed phases, one built by analogy with a form of Ba₂ScUO₆."]}, "run_times": {"relaxation_and_ground_state": ["r²SCAN single point, 5 runs (spin-polarised): from 15 s (10 atoms, 4×4×4 k-mesh, light settings) to 28 s (20 atoms, 32 k-points, light settings) on 4 vCPUs (Intel Xeon), summing to 1.9 min.", "r²SCAN single point (20 atoms, 108 k-points, spin-polarised): 14 s on 16 vCPUs (AMD EPYC).", "r²SCAN relaxation (10 atoms, 4×4×4 k-mesh, spin-polarised, 5 steps): 52 s on 4 vCPUs (Intel Xeon).", "r²SCAN single point with band energies, 3 runs (20 atoms, 108 k-points, spin-polarised): from 18 s (bands at 22 k-points) to 26 s (bands at 35 k-points) on 16 vCPUs (Intel Xeon), summing to 68 s.", "r²SCAN single point with band energies (20 atoms, 25 k-points, bands at 8 k-points, spin-polarised): 45 s on 4 vCPUs (Intel Xeon).", "r²SCAN+SOC single point with band energies, 2 runs (20 atoms, 25 k-points): 1.9 min (bands at 8 k-points) and 25 min (with a search for the band edges over many further k-points) on 16 vCPUs (Intel Xeon).", "Together these used 7.7 vCPU-hours."]}}